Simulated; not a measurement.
{"molecule": "SiH3(OSiMe3)", "what": "How (trimethylsiloxy)silane ionises, takes up an electron and breaks into ions, in the gas", "formula": "C3H12OSi2", "ligands": {"OSiMe3": "trimethylsiloxo"}, "about": "Each species is calculated as one molecule in vacuum, in its lowest form found. Molecules are chosen to fill series, and some have never been made.", "series": ["The ions of MH3(OSiMe3), in the gas", "The ions of Si(OSiMe3)X3, in the gas", "The ions of SiH3X, in the gas", "Ions by the loss of H from MH3(OSiMe3), in the gas", "Ions by the loss of X from Si(OSiMe3)X3, in the gas", "Ions by the loss of H from SiH3X, in the gas", "Ions by the loss of OSiMe3 from MH3(OSiMe3), in the gas", "Ions by the loss of OSiMe3 from Si(OSiMe3)X3, in the gas", "Ions by the loss of X from SiH3X, in the gas"], "method": {"program": "PySCF 2.15.1, with density fitting. Our own code converges most of its orbitals, by direct minimisation, moves the atoms, and does some of its sums in a faster order.", "structures": "Relaxed in ωB97X-D3(BJ) and def2-TZVP (def2-SVP on C and H past 12 atoms), with core potentials beyond Kr, and with diffuse s and p functions for an anion. Differences of its forces gave the harmonic vibrations. Hirshfeld's charges and spins rest on spherical, spin-restricted Hartree–Fock atoms in their ground configurations, with fractional fillings.", "search": "A neutral's shapes, conformers and spins were searched with the learned potential OrbMol-v2, and then with DFT. Each ion was relaxed in its likely spins, first in def2-SVP, from the neutral's structure, from forms that the potential proposed and, with up to 8 atoms, from stretched and bent ones. It's the lowest form that any start reached, even if its bonds changed. Other isomers weren't searched for, and may lie lower.", "energies": "Differences of single points on those structures, with all electrons and scalar relativity (X2C), in x2c-TZVPPall with diffuse s, p and d functions (on H, x2c-TZVPall with a diffuse s). Each electronic state is the lowest found in ωB97X-D3(BJ), and the other methods start from it. Open shells are unrestricted, and so is a singlet where that was found to lower it. The main method is ωB97M-V, whose VV10 term is added after convergence, and B2GP-PLYP is a double hybrid. Each species has the spin that is lowest in ωB97M-V, unless all three other functionals put another lower. PBE0, and r²SCAN more so, tend to spread a hole or an extra electron too widely, which makes such ions too stable. An anion counts only if it holds its electron, in ωB97M-V and at its own structure, since the energy of one that doesn't depends on the basis.", "CCSD(T)": "On BHandHLYP's determinant of the same state, in x2c-QZVPPall with diffuse s to f functions (on H, x2c-TZVPPall with diffuse s and p). The empty orbitals are cut to the natural ones with fillings over about 10⁻⁴, and MP2 adds the rest. The valence is correlated, with the outer core of groups 1 to 12 and the filled d shell of groups 13 and 14. It isn't extrapolated to a complete basis.", "shared_terms": "Every method's value includes the same spin–orbit shift, from two-component X2C with Boettger's screening, in a split-valence basis, with 30% exact and 70% non-collinear Slater exchange, whose spin part is scaled where a transition metal's spin would otherwise change. In tests that scaling itself lowered a state by up to 0.14 eV (2% of an ionisation energy), and which states had it isn't recorded. The shift can also miss much of a degenerate level's lowering, which matters most in small radicals of heavy metals. Adiabatic values and thresholds are for 0 K, with the same unscaled zero-point energies. Vertical ones have none. An affinity is positive where the anion lies below the neutral.", "neutrals_whose_search_was_refined_in_PBE0-D3(BJ)_in_dft": ["SiH3(OSiMe3)", "SiH3", "OSiMe3"]}, "checks_against_measurements": ["On 58 measured vertical ionisation energies of main-group molecules (all closed-shell, and mostly halides, hydrides and organics), ωB97M-V is off by a mean of 0.14 eV (1.3%), which passes the limit of 3% that was set beforehand, as do its trends. It had no case like this one, so this counts as unchecked.", "On 34 measured adiabatic ionisation energies of main-group molecules (mostly small hydrides, halides and alkyls, and none of Ga, In, Sn or Zn), ωB97M-V is off by a mean of 0.16 eV (1.6%), which passes the limit of 3% that was set beforehand, as do its trends. It had no case like this one, so this counts as unchecked.", "On 16 measured thresholds of dissociative ionisation (of halomethanes, three hydrides and three carbonyls), ωB97M-V is off by a mean of 0.25 eV (2.1%), which passes the limit of 3% that was set beforehand, as do its trends. It had no case like this one, so this counts as unchecked.", "Vertical affinities and the other thresholds have no check of their own."], "check_of_the_search": "120 of these molecules, of up to 25 atoms, were drawn at random and calculated again from other starts, with twice the search. Of 63 main-group ones, 59 kept their ionisation energies and adiabatic affinity within 0.05 eV (about 0.5% of an ionisation energy), and in 1 a value changed by over 0.2 eV or only one search found the ion. Of 57 with a transition metal, 54 kept their ionisation energies and adiabatic affinity within 0.05 eV (about 0.5% of an ionisation energy), and in none a value changed by over 0.2 eV or only one search found the ion.", "check_in_a_second_code": "Psi4 1.11 repeated ωB97M-V's single points for 56 small molecules drawn at random, from its own first guess and with no search for the electronic state. Of 99 adiabatic ionisation energies and affinities, 88 agree within 0.02 eV (about 0.2% of an ionisation energy, or 1% of an affinity), and 9 differ by over 0.1 eV. In 8 of those Psi4's total energies are the higher, as they would be if it stopped in a higher state. The median difference is 0.3 meV. ", "ionisation": {"vertical_ionisation_energy": {"eV": {"ωB97M-V": 10.24, "PBE0-D3(BJ)": 9.86, "r²SCAN-D4": 9.61, "B2GP-PLYP-D3(BJ)": 10.21, "CCSD(T)": 10.44}, "agreement": "They agree on its sign, and span 0.83 eV (8% of ωB97M-V's).", "of_which_eV": {"spin–orbit": 0.0}}, "adiabatic_ionisation_energy": {"eV": {"ωB97M-V": 9.33, "PBE0-D3(BJ)": 9.18, "r²SCAN-D4": 9.06, "B2GP-PLYP-D3(BJ)": 9.29, "CCSD(T)": 9.42}, "agreement": "They agree on its sign, and span 0.36 eV (4% of ωB97M-V's).", "of_which_eV": {"zero-point": -0.08, "spin–orbit": 0.0}}, "the_ion's_relaxation_from_the_neutral's_structure_in_ωB97M-V_eV": -0.83, "the_orbital_that_is_emptied_in_ωB97M-V": {"percent_on": {"C 2p": 46, "O 2p": 28, "H 1s": 14, "Si 3p": 7}, "rms_radius_Å": 2.1, "without_that_electron_it_is_a": "doublet"}}, "attachment": {"notes": ["At the neutral's structure, SiH3(OSiMe3)⁻ isn't bound in these calculations, so no vertical affinity is given.", "No form of SiH3(OSiMe3)⁻ was found that holds its electron and lies less than 1 eV above SiH3(OSiMe3), in ωB97X-D3(BJ) and without zero-point energy."]}, "breaking": {"a_threshold_is": "The least energy that an electron has to bring, for two parts at rest in their lowest forms. An ion can appear later than that, since no barrier or rate of breaking is calculated, and attachment happens only at the molecule's resonances, which aren't calculated either. A negative threshold means that the step gives out energy. To break a bond into neutrals or an ion pair, an electron usually has to excite the molecule first, which can take several eV more than the energy given. Only the breaks that are listed were calculated, and another, such as one within a ligand or the loss of H2 or HX, may need less.", "breaks": [{"parts": [{"species": "SiH2(OSiMe3)", "name": "dihydrido(trimethylsiloxo)silicon", "spins": {"SiH2(OSiMe3)": "doublet", "SiH2(OSiMe3)⁺": "singlet", "SiH2(OSiMe3)⁻": "singlet"}, "in_ωB97M-V_eV": {"adiabatic ionisation energy": 6.55, "adiabatic electron affinity": 1.4}}, {"species": "H", "name": "hydrogen atom", "spins": {"H": "doublet", "H⁺": "singlet", "H⁻": "singlet"}, "in_ωB97M-V_eV": {"adiabatic ionisation energy": 13.45, "adiabatic electron affinity": 0.76}}], "thresholds": [{"bond dissociation energy at 0 K": "SiH3(OSiMe3) → SiH2(OSiMe3) + H", "eV": {"ωB97M-V": 3.96, "PBE0-D3(BJ)": 3.73, "r²SCAN-D4": 3.74, "B2GP-PLYP-D3(BJ)": 3.85, "CCSD(T)": 3.95}, "agreement": "They agree on its sign, and span 0.23 eV (6% of ωB97M-V's).", "of_which_eV": {"zero-point": -0.27, "spin–orbit": 0.0}}, {"dissociative ionisation": "e⁻ + SiH3(OSiMe3) → SiH2(OSiMe3)⁺ + H + 2 e⁻", "eV": {"ωB97M-V": 10.51, "PBE0-D3(BJ)": 10.48, "r²SCAN-D4": 10.56, "B2GP-PLYP-D3(BJ)": 10.46, "CCSD(T)": 10.63}, "agreement": "They agree on its sign, and span 0.17 eV (2% of ωB97M-V's).", "of_which_eV": {"zero-point": -0.24, "spin–orbit": 0.0}, "dissociation_energy_of_SiH3(OSiMe3)⁺_into_these_in_ωB97M-V_eV": 1.18}, {"dissociative ionisation": "e⁻ + SiH3(OSiMe3) → SiH2(OSiMe3) + H⁺ + 2 e⁻", "eV": {"ωB97M-V": 17.41, "PBE0-D3(BJ)": 17.36, "r²SCAN-D4": 17.34, "B2GP-PLYP-D3(BJ)": 17.43, "CCSD(T)": 17.55}, "agreement": "They agree on its sign, and span 0.21 eV (1% of ωB97M-V's).", "of_which_eV": {"zero-point": -0.27, "spin–orbit": 0.0}, "dissociation_energy_of_SiH3(OSiMe3)⁺_into_these_in_ωB97M-V_eV": 8.08}, {"dissociative attachment": "e⁻ + SiH3(OSiMe3) → SiH2(OSiMe3)⁻ + H", "eV": {"ωB97M-V": 2.56, "PBE0-D3(BJ)": 2.52, "r²SCAN-D4": 2.58, "B2GP-PLYP-D3(BJ)": 2.67, "CCSD(T)": 2.61}, "agreement": "They agree on its sign, and span 0.15 eV (6% of ωB97M-V's).", "of_which_eV": {"zero-point": -0.32, "spin–orbit": 0.0}}, {"dissociative attachment": "e⁻ + SiH3(OSiMe3) → SiH2(OSiMe3) + H⁻", "eV": {"ωB97M-V": 3.2, "PBE0-D3(BJ)": 3.14, "r²SCAN-D4": 3.06, "B2GP-PLYP-D3(BJ)": 3.34, "CCSD(T)": 3.23}, "agreement": "They agree on its sign, and span 0.28 eV (9% of ωB97M-V's).", "of_which_eV": {"zero-point": -0.27, "spin–orbit": 0.0}}, {"ion pair": "e⁻ + SiH3(OSiMe3) → SiH2(OSiMe3)⁺ + H⁻ + e⁻", "eV": {"ωB97M-V": 9.75, "PBE0-D3(BJ)": 9.89, "r²SCAN-D4": 9.88, "B2GP-PLYP-D3(BJ)": 9.95, "CCSD(T)": 9.91}, "agreement": "They agree on its sign, and span 0.20 eV (2% of ωB97M-V's).", "of_which_eV": {"zero-point": -0.24, "spin–orbit": 0.0}}]}, {"parts": [{"species": "SiH3", "name": "silyl radical", "spins": {"SiH3": "doublet", "SiH3⁺": "singlet", "SiH3⁻": "singlet"}, "in_ωB97M-V_eV": {"adiabatic ionisation energy": 7.97, "adiabatic electron affinity": 1.45}}, {"species": "OSiMe3", "name": "trimethylsiloxyl radical", "spins": {"OSiMe3": "doublet", "OSiMe3⁺": "singlet", "OSiMe3⁻": "singlet"}, "in_ωB97M-V_eV": {"adiabatic ionisation energy, to OSiMe3⁺ (rearranged)": 5.95, "adiabatic electron affinity": 2.89}, "notes": ["OSiMe3⁺ has 1 stretched or broken Si–C bond (2.78 Å) and 1 new C–O contact at a bonding distance (1.45 Å).", "In the search's def2-SVP, the lowest form with the neutral's bonds is a triplet 3.8 eV higher, which may not be a minimum."]}], "thresholds": [{"bond dissociation energy at 0 K": "SiH3(OSiMe3) → SiH3 + OSiMe3", "eV": {"ωB97M-V": 5.5, "PBE0-D3(BJ)": 5.23, "r²SCAN-D4": 5.16, "B2GP-PLYP-D3(BJ)": 5.55, "CCSD(T)": 5.56}, "agreement": "They agree on its sign, and span 0.40 eV (7% of ωB97M-V's).", "of_which_eV": {"zero-point": -0.19, "spin–orbit": 0.0}}, {"dissociative ionisation": "e⁻ + SiH3(OSiMe3) → SiH3⁺ + OSiMe3 + 2 e⁻", "eV": {"ωB97M-V": 13.48, "PBE0-D3(BJ)": 13.46, "r²SCAN-D4": 13.5, "B2GP-PLYP-D3(BJ)": 13.56, "CCSD(T)": 13.66}, "agreement": "They agree on its sign, and span 0.20 eV (1% of ωB97M-V's).", "of_which_eV": {"zero-point": -0.16, "spin–orbit": 0.0}, "dissociation_energy_of_SiH3(OSiMe3)⁺_into_these_in_ωB97M-V_eV": 4.15}, {"dissociative ionisation": "e⁻ + SiH3(OSiMe3) → SiH3 + OSiMe3⁺ (rearranged) + 2 e⁻", "eV": {"ωB97M-V": 11.45, "PBE0-D3(BJ)": 11.27, "r²SCAN-D4": 11.3, "B2GP-PLYP-D3(BJ)": 11.44, "CCSD(T)": 11.57}, "agreement": "They agree on its sign, and span 0.30 eV (3% of ωB97M-V's).", "of_which_eV": {"zero-point": -0.09, "spin–orbit": 0.0}, "dissociation_energy_of_SiH3(OSiMe3)⁺_into_these_in_ωB97M-V_eV": 2.12}, {"dissociative attachment": "e⁻ + SiH3(OSiMe3) → SiH3⁻ + OSiMe3", "eV": {"ωB97M-V": 4.06, "PBE0-D3(BJ)": 3.92, "r²SCAN-D4": 3.89, "B2GP-PLYP-D3(BJ)": 4.3, "CCSD(T)": 4.19}, "agreement": "They agree on its sign, and span 0.41 eV (10% of ωB97M-V's).", "of_which_eV": {"zero-point": -0.24, "spin–orbit": 0.0}}, {"dissociative attachment": "e⁻ + SiH3(OSiMe3) → SiH3 + OSiMe3⁻", "eV": {"ωB97M-V": 2.61, "PBE0-D3(BJ)": 2.5, "r²SCAN-D4": 2.39, "B2GP-PLYP-D3(BJ)": 2.59, "CCSD(T)": 2.51}, "agreement": "They agree on its sign, and span 0.22 eV (8% of ωB97M-V's).", "of_which_eV": {"zero-point": -0.21, "spin–orbit": 0.0}}, {"ion pair": "e⁻ + SiH3(OSiMe3) → SiH3⁻ + OSiMe3⁺ (rearranged) + e⁻", "eV": {"ωB97M-V": 10.0, "PBE0-D3(BJ)": 9.95, "r²SCAN-D4": 10.03, "B2GP-PLYP-D3(BJ)": 10.2, "CCSD(T)": 10.19}, "agreement": "They agree on its sign, and span 0.25 eV (2% of ωB97M-V's).", "of_which_eV": {"zero-point": -0.14, "spin–orbit": 0.0}}]}], "notes": ["In ωB97M-V the lowest dissociative ionisation here is e⁻ + SiH3(OSiMe3) → SiH2(OSiMe3)⁺ + H + 2 e⁻, at 10.51 eV. It's the lowest in the other methods too.", "In ωB97M-V the lowest dissociative attachment here is e⁻ + SiH3(OSiMe3) → SiH2(OSiMe3)⁻ + H, at 2.56 eV. Another is lower in PBE0-D3(BJ), r²SCAN-D4, B2GP-PLYP-D3(BJ) and CCSD(T)."]}, "structures": [{"species": "SiH3(OSiMe3)", "spin": "singlet", "in_ωB97X-D3(BJ)": {"parts": [{"part": "Si", "count": 1, "Hirshfeld_charge_e": 0.39}, {"part": "H", "count": 3, "distances_Å": {"Si–H": 1.489}, "Hirshfeld_charge_e": -0.08}, {"part": "OSiMe3", "count": 1, "distances_Å": {"Si–O": 1.631}, "Hirshfeld_charge_e": -0.14}], "angles_degrees": {"H–Si–H": [108, 109], "H–Si–O": [109, 111]}, "zero_point_energy_eV": 3.858, "atoms_Å": "Si 0.000 0.000 0.000; H 0.695 0.424 -1.247; H -1.046 -0.994 -0.365; H -0.647 1.181 0.622; C 2.979 -1.817 2.784; Si 2.100 -1.925 1.146; C 3.311 -1.809 -0.270; C 1.114 -3.504 1.021; O 1.059 -0.640 1.062; H 2.263 -1.860 3.620; H 3.690 -2.651 2.901; H 3.543 -0.874 2.869; H 2.792 -1.842 -1.242; H 4.028 -2.645 -0.243; H 3.884 -0.869 -0.226; H 0.378 -3.578 1.838; H 0.566 -3.557 0.067; H 1.775 -4.385 1.079"}}, {"species": "SiH3(OSiMe3)⁺", "spin": "doublet", "⟨S²⟩_in_ωB97M-V": 0.75, "starts_relaxed": {"by the learned potential": 24, "by DFT": 3}, "in_ωB97X-D3(BJ)": {"parts": [{"part": "Si", "count": 1, "Hirshfeld_charge_e": 0.47, "Hirshfeld_spin": 0.01}, {"part": "H", "count": 3, "distances_Å": {"Si–H": 1.479}, "Hirshfeld_charge_e": -0.06, "Hirshfeld_spin": 0.0}, {"part": "OSiMe3", "count": 1, "distances_Å": {"Si–O": 1.68}, "Hirshfeld_charge_e": 0.69, "Hirshfeld_spin": 0.99}], "angles_degrees": {"H–Si–H": [112], "H–Si–O": [106, 107]}, "zero_point_energy_eV": 3.779, "atoms_Å": "Si 0.000 0.000 0.000; H 0.366 0.278 -1.405; H -1.328 -0.636 0.113; H 0.127 1.197 0.855; C 3.484 -1.507 2.198; Si 2.196 -2.160 1.065; C 3.386 -2.347 -0.790; C 1.617 -3.893 1.236; O 1.127 -1.117 0.552; H 3.007 -1.360 3.184; H 4.312 -2.221 2.324; H 3.877 -0.536 1.865; H 2.605 -2.712 -1.467; H 4.129 -3.071 -0.433; H 3.704 -1.303 -0.899; H 0.991 -3.939 2.146; H 0.998 -4.211 0.384; H 2.457 -4.591 1.367"}}], "run_times": ["ωB97X-D3(BJ) relaxations of a neutral species, with its vibrations, and its single points in four functionals and with spin–orbit coupling, and its ions at that structure, its Hartree–Fock orbitals and its dipole in small fields, in PySCF, 2 runs (17 to 18 atoms): 552 to 829 s each on 8 vCPUs (AMD EPYC, Intel Xeon).", "CCSD(T) in a quadruple-zeta basis, in PySCF, 9 runs (17 to 18 atoms): 285 to 1,923 s each on 16 vCPUs (AMD EPYC).", "search over the ions' shapes, conformers and spins, with the learned potential OrbMol-v2, 4 runs (4 to 18 atoms): 14 to 112 s each on 4 vCPUs (AMD EPYC, Intel Xeon).", "ωB97X-D3(BJ) relaxations of a cation, with its vibrations, and its single points in four functionals and with spin–orbit coupling, in PySCF, 2 runs (17 to 18 atoms): 393 to 747 s each on 8 vCPUs (AMD EPYC, Intel Xeon).", "ωB97X-D3(BJ) relaxations of an anion, in PySCF (18 atoms): 314 s on 8 vCPUs (AMD EPYC).", "search over shapes, conformers and spins, with the learned potential OrbMol-v2 (17 atoms): 52 s on 4 vCPUs (AMD EPYC).", "ωB97X-D3(BJ) relaxations of an anion, with its vibrations, and its single points in four functionals and with spin–orbit coupling, in PySCF (17 atoms): 746 s on 8 vCPUs (AMD EPYC).", "ωB97X-D3(BJ) relaxations of a neutral species, with its vibrations, and its single points in four functionals and with spin–orbit coupling, and its ions at that structure, its Hartree–Fock orbitals and its dipole in small fields, in PySCF, 3 runs (1 to 14 atoms): 6 to 1,105 s each on 4 vCPUs (AMD EPYC, Intel Xeon).", "CCSD(T) in a quadruple-zeta basis, in PySCF, 6 runs (1 to 4 atoms): 4 to 25 s each on 4 vCPUs (AMD EPYC).", "ωB97X-D3(BJ) relaxations of a cation, with its vibrations, and its single points in four functionals and with spin–orbit coupling, in PySCF, 3 runs (1 to 14 atoms): 4 to 470 s each on 4 vCPUs (AMD EPYC).", "ωB97X-D3(BJ) relaxations of an anion, with its vibrations, and its single points in four functionals and with spin–orbit coupling, in PySCF, 3 runs (1 to 14 atoms): 4 to 505 s each on 4 vCPUs (AMD EPYC).", "CCSD(T) in a quadruple-zeta basis, in PySCF, 6 runs (14 atoms): 112 to 864 s each on 8 vCPUs (AMD EPYC)."]}